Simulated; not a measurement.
{"formula": "NaHgOsO4", "space_group": "Cmcm", "property": "effective masses", "method": {"name": "r²SCAN+rVV10 without spin–orbit coupling or phonons, as the bare bands' conductivity masses, averaged over each edge's carriers at 300 K", "program": "The DFT code and BoltzTraP2 26.3.1"}, "notes": ["A carrier's mass is the harmonic mean over directions.", "The distance to the next band is the least at one k-point, among the states within 0.1 eV of the edge.", "Spin–orbit coupling on its heavy atoms can change the masses markedly.", "The moments are held in their order, which a real crystal may have lost at 300 K. Another order, even of nearly the same energy, can halve or double a heavy mass.", "Values are capped at 50 mₑ. A heavier mass is only rough, and the interpolation's noise can make it far too light.", "The remaining notes are on the crystal's structure and ground state.", "Without a U, the gap in r²SCAN+rVV10 of a compound with moments on an open d shell can be several times too narrow.", "The magnetic orders were compared without spin–orbit coupling, which is strong on Os, and can change which is lowest.", "r²SCAN+rVV10 can choose the wrong magnetic order, or give one to a crystal that really has none."], "caution": "Some of these results are doubtful; see the notes after them.", "values": {"electron_mass_mₑ": 3.9, "electron_masses_by_direction_mₑ": {"along c": 3.0, "along a": 3.3, "along b": 7.8}, "electron_density_of_states_mass_mₑ": 3.3, "effective_density_of_conduction_states_at_300_K_per_cm3": 1.5e+20, "distance_to_the_next_conduction_band_of_its_spin_eV": 0.03, "hole_mass_mₑ": 29, "hole_masses_by_direction_mₑ": {"along c": 13, "along a": "over 50", "along b": "over 50"}, "hole_density_of_states_mass_mₑ": 15, "effective_density_of_valence_states_at_300_K_per_cm3": 1.5e+21, "distance_to_the_next_valence_band_of_its_spin_eV": 0.0}, "structure": {"cell": {"a": 7.046, "b": 10.81, "c": 6.985}, "sites": [["Na", "4c", 0, 0.0671, 0.25], ["Hg", "4c", 0, 0.4108, 0.25], ["Os", "4c", 0, 0.7607, 0.25], ["O", "8f", 0, 0.1311, 0.5619], ["O", "8g", 0.2095, 0.6786, 0.25]], "relaxed_in": "r²SCAN+rVV10", "starting_structure": "a calculated one from the Alexandria database"}, "ground_state": {"method": "r²SCAN+rVV10", "program": "dft", "energy_above_hull_meV_per_atom": 152, "magnetic_order": "antiferromagnetic"}, "notes_on_the_results": {"notes": ["Holes: 13.0 mₑ along c, 73 along a and 84 along b, with a harmonic mean of 29.3. Their density-of-states mass, with all bands and valleys, is 15.1 mₑ. At the edge's own wavevector, the next band of its spin lies 0.11 eV lower. Among the states within 0.1 eV of the edge, that vertical distance falls to zero.", "The gap of these bands, 0.28 eV, is well under HSE06's, 1.53, but HSE06 can overstate the gaps of such compounds, so either may be the nearer.", "The real crystal may be a metal, without these band edges.", "The magnetic cell is twice as large as the crystal's primitive cell. That folds the bands, so the next band can be the same one, brought from another wavevector.", "The remaining notes are on the crystal's structure and ground state.", "The crystal's relaxation began in space group P2_1/m with 14 atoms in the primitive cell, and ended within 0.03 Å of the higher symmetry of space group Cmcm.", "The crystal's strongest bonds, judged by their lengths, formed layers before its relaxation, and now form a three-dimensional network.", "Started from a learned potential's guess instead, DFT relaxes the crystal into another form, with space group P2_1/m and 18.56 Å³ per atom, which is 6 meV per atom lower, and which the energy above the hull doesn't count.", "The ground state's band edges weren't searched for again with spin–orbit coupling, so its gap with that may be too wide."], "on_the_method": {"known_error": "We have no test on magnets or on bands as narrow as its electrons' and holes', whose masses depend strongly on the functional, and whose real carriers often hop as small polarons."}}, "run_times": {"this_property": ["r²SCAN+rVV10 single point with band energies, 5 runs (28 atoms, 168 k-points, spin-polarised): from 43 s (bands at 33 k-points) to 2.6 min (bands at 320 k-points) on 16 vCPUs (Intel Xeon), summing to 8.8 min.", "BoltzTraP2, band interpolation and Boltzmann transport (28 atoms, 12 bands, 205 irreducible k-points): 4 s on 4 vCPUs (Intel Xeon).", "Together these used 2.4 vCPU-hours."]}}